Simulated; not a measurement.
{"formula": "U6Fe16Si7", "space_group": "Fm-3m", "property": "electric field gradients and quadrupole couplings", "method": {"name": "r²SCAN", "program": "dft", "known_error": "In our tests on 74 crystals, none a known magnet or with a U, 83 quadrupole couplings lay typically 10% from the measured ones, but small ones can be far off, and in four salts with nearly degenerate d orbitals Fe's Mössbauer splittings were mostly 1.6 to 3 times too large."}, "notes": ["The gradients are for atoms at rest. Vzz is the tensor's principal value of largest size. A site's number counts its element's sites in the structure's order.", "Spin–orbit coupling is left out, which can move the gradients at and beside U. In our tests it moved some heavy elements' by next to nothing, and Bi's in Bi₂Se₃ by over half.", "The gradients are those of the magnetic state, whose order, uneven filling of the orbitals or slight distortion can give a site a gradient or an asymmetry that the structure's symmetry forbids. Where it makes a site's atoms differ, the largest is given.", "The remaining notes are on the crystal's structure and ground state.", "r²SCAN puts the magnetic metals Cr, Fe and Co too low in energy beside many of their compounds, so one that has been made can seem unstable, most of all where that element is among its competing phases.", "A partly filled 5f shell has several states in r²SCAN, and a calculation can end in one that is up to 0.1 eV per atom above the lowest, with another gap and another ranking of the magnetic orders. In our tests, r²SCAN's volumes for metals with moments on uranium ran from 4% too small to 7% too large.", "DFT can miss strong correlation in the 5f bands of uranium, so the real states at the Fermi level may be quite different.", "r²SCAN can give a metal moments that are too large, or that the real one lacks, and can choose the wrong order."], "caution": "Some of these results are doubtful; see the notes after them.", "values": {"sites": {"U": {"Vzz_1e21_V_per_m2": null}, "Fe1": {"Vzz_1e21_V_per_m2": -0.16, "asymmetry": 0.0, "Vzz_axis": "along ⟨111⟩ (towards a neighbouring Si)"}, "Fe2": {"Vzz_1e21_V_per_m2": 1.53, "asymmetry": 0.0, "Vzz_axis": "along ⟨111⟩"}, "Si1": {"Vzz_1e21_V_per_m2": 0.0}, "Si2": {"Vzz_1e21_V_per_m2": 2.16, "asymmetry": 0.97}}}, "structure": {"cell": {"a": 11.897}, "sites": [["U", "24e", 0.2847, 0, 0], ["Fe", "32f", 0.1225, 0.1225, 0.1225], ["Fe", "32f", 0.3256, 0.3256, 0.3256], ["Si", "4a", 0, 0, 0], ["Si", "24d", 0, 0.25, 0.25]], "relaxed_in": "r²SCAN", "starting_structure": "a calculated one from the Materials Project"}, "ground_state": {"method": "r²SCAN", "program": "dft", "energy_above_hull_meV_per_atom": 61, "magnetic_order": "ferrimagnetic"}, "notes_on_the_results": {"notes": ["In 10²¹ V/m², Vzz comes out as +51.6 (asymmetry 0.00) at U. That isn't given as a value, since the f shell may be partly filled, and this calculation can't be relied on for which of its orbitals are filled.", "At Fe1, a coarser mesh of k-points changes the gradient by 6%.", "By Löwdin's projections, Fe1's d orbitals hold 6.76 electrons, and dxy + dx²−y² − (dxz + dyz)/2 − dz² is +0.04, with z along the axis of Vzz; Fe2's d orbitals hold 6.78 electrons, and dxy + dx²−y² − (dxz + dyz)/2 − dz² is 0.00, with z along the axis of Vzz. These counts move charge from anions to cations, so they compare only between sites with like neighbours, and to about 0.03 electron. A positive imbalance makes Vzz more positive, but uneven p orbitals, which aren't counted, often outweigh it.", "At Si2, a coarser mesh of k-points may change the gradient by up to a quarter, or by 0.04 × 10²¹ V/m² where it is small.", "Where the asymmetry is near 1, Vzz's sign and axis say little.", "The remaining notes are on the crystal's structure and ground state.", "Another structure of this formula, one from the Materials Project in space group Fm-3m too, with much the same sites but 2% smaller in volume, lies 6 meV per atom below the crystal.", "The ground state's moments on uranium are the spins alone, without the orbital moments that spin–orbit coupling brings. The real moments on uranium, and their order, may be quite different, and in many such metals they vanish."]}, "run_times": {"this_property": ["r²SCAN single point with electric field gradients, 2 runs (29 atoms, spin-polarised): 47 s (5×5×5 k-mesh) and 85 s (6×6×6 k-mesh) on 16 vCPUs (AMD EPYC).", "r²SCAN single point (29 atoms, 6×6×6 k-mesh, spin-polarised): 88 s on 16 vCPUs (AMD EPYC).", "Together these used 59 vCPU-minutes."]}}